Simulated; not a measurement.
{"formula": "EuS", "space_group": "Fm-3m", "property": "relaxed structure and ground state", "method": {"name": "BLYP", "program": "dft", "in_general": "The crystal is relaxed with density functional theory in a plane-wave PAW code, using BLYP, a GGA functional, with spin. DFT starts from a learned potential's guess (PET-MAD or PET-OMat) where that lies near the starting structure, and from the starting structure too where the guess goes far. A few collinear magnetic orders are tried wherever a moment survives, and the relaxation keeps the starting symmetry unless such an order lowers it. All this is at 0 K, for perfectly ordered crystals, without zero-point energy, spin–orbit coupling, a Hubbard U or long-range dispersion forces.", "caveats": ["The ground state's runs didn't search the filling of the open d or f shell, so a state of lower energy, perhaps with a gap, may have been missed."]}, "notes": ["Eu's 4f electrons are in the valence. Functionals often place such levels poorly, and we haven't tested BLYP on them."], "structure": {"cell": {"a": 5.989}, "sites": [["Eu", "4a", 0, 0, 0], ["S", "4b", 0.5, 0.5, 0.5]], "relaxed_in": "BLYP", "starting_structure": "a measured one from the Crystallography Open Database", "before_relaxation": {"space_group": "Fm-3m", "cell": {"a": 5.969}, "sites": [["Eu", "4a", 0, 0, 0], ["S", "4b", 0.5, 0.5, 0.5]]}}, "values": {"volume_Å3_per_atom": 26.85, "density_g_per_cm3": 5.69, "formation_energy_eV_per_atom": -2.236, "band_gap_eV": 0.0, "magnetic_order": "ferromagnetic", "net_spin_moment_μB_per_formula_unit": 6.99, "largest_atomic_spin_moment_μB": 6.78}, "measured": ["Measured at an unlisted temperature: a = 5.969 Å (Nowacki, Zeitschrift für Kristallographie, 1938; COD 8104348). Cells that old were often given in kX units, and so may be 0.2% too short. The relaxed volume is 1.0% larger."], "notes_on_the_results": {"notes": ["Relaxed EuS: space group Fm-3m, 2 atoms in the primitive cell, 26.85 Å³ per atom, 5.69 g/cm³", "Neighbours: Eu has 6 S at 2.99 Å [EuS₆ octahedron]. S has 6 Eu at 2.99 Å.", "Formation energy: −2.236 eV per atom, from bcc Eu (space group Im-3m, antiferromagnetic in BLYP) and orthorhombic S₈ (space group Fddd).", "Magnetism: ferromagnetic, with a net moment of 6.99 μB per formula unit (μ₀M = 1.517 T). The pairs that S bridges at over 140° are Eu–S–Eu at 5.99 Å (180°). The moments within atomic spheres, whose radii are about 0.4 of each atom's shortest bond and so grow with it, are Eu 6.78, S −0.04 μB.", "This is the lowest state found from five collinear starts. On the structure relaxed from parallel spins, rougher runs with fewer k-points give the states these energies in meV per Eu, by the share of Eu–Eu pairs that are opposed: parallel, 0; 1/4 at 4.23 Å and half at 5.99 Å, +10.6; 2/3 at 4.23 Å and none at 5.99 Å, +17.0; half at 4.23 Å and all at 5.99 Å, +21. With each relaxed and with the full k-points, the best other state of short period lies 16.6 meV per Eu higher. An order that turns over less often, as with two layers up and two down, or unevenly, as with one spin in four, lies closer to parallel spins, at +10.2 meV per Eu with the full k-points, but isn't counted as the best other state. The list leaves out further states, from +22 up.", "Band gap (BLYP): none, so it is a metal. The density of states at the Fermi level, averaged over about 0.1 eV, is 0.42 per eV per atom. Its spin polarisation is 82%, in favour of the majority spin. It isn't a half-metal: the minority spin has a gap of 2.54 eV, but the Fermi level lies 0.13 eV above it."]}, "run_times": {"this_calculation": ["BLYP single point, 6 runs (spin-polarised): from 3 s (2 atoms, 6×6×6 k-mesh) to 53 s (8 atoms, 256 k-points, light settings) on 4 vCPUs (Intel Xeon), summing to 2.5 min.", "BLYP single point (8 atoms, 1,024 k-points, spin-polarised): 55 s on 16 vCPUs (Intel Xeon).", "BLYP relaxation, 2 runs (2 atoms, spin-polarised): 33 s (12×12×12 k-mesh, 5 steps) and 40 s (16×16×16 k-mesh, 3 steps) on 4 vCPUs (Intel Xeon).", "BLYP relaxation (4 atoms, 2,048 k-points, spin-polarised, 5 steps): 2.6 min on 16 vCPUs (Intel Xeon).", "BLYP single point with band energies, 2 runs (2 atoms, 16×16×16 k-mesh, spin-polarised): 19 s (bands at 5 k-points) and 22 s (bands at 145 k-points) on 4 vCPUs (Intel Xeon).", "Together these used 74 vCPU-minutes."]}}